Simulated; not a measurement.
{"formula": "Ru6Ga5Al", "space_group": "Cmmm", "property": "electric field gradients and quadrupole couplings", "method": {"name": "r²SCAN", "program": "dft", "known_error": "In our tests on 74 crystals, 83 quadrupole couplings of various elements lay typically 10% from the measured ones, and within 25% four times in five, though small ones can be far off."}, "notes": ["The gradients are for atoms at rest. Vzz is the tensor's principal value of largest size. A coupling is the size of eQVzz/h, for the isotope's tabulated quadrupole moment Q (Stone, IAEA, INDC(NDS)-0833, 2021). A site's number counts its element's sites in the structure's order."], "caution": "Some of these results are doubtful; see the notes after them.", "values": {"sites": {"Ru1": {"Vzz_1e21_V_per_m2": null}, "Ru2": {"Vzz_1e21_V_per_m2": null}, "Ga1": {"Vzz_1e21_V_per_m2": -0.69, "asymmetry": 0.36, "isotope": "69Ga", "quadrupole_coupling_size_MHz": 2.86, "highest_NQR_line_MHz": 1.46}, "Ga2": {"Vzz_1e21_V_per_m2": -0.1, "asymmetry": 0.82, "isotope": "69Ga", "quadrupole_coupling_size_MHz": 0.424, "highest_NQR_line_MHz": 0.234}, "Ga3": {"Vzz_1e21_V_per_m2": 0.35, "asymmetry": 0.32, "isotope": "69Ga", "quadrupole_coupling_size_MHz": 1.43, "highest_NQR_line_MHz": 0.727}, "Al": {"Vzz_1e21_V_per_m2": 0.04, "asymmetry": 0.02, "Vzz_axis": "along a", "isotope": "27Al", "quadrupole_coupling_size_MHz": 0.146, "highest_NQR_line_MHz": 0.044}}}, "structure": {"cell": {"a": 4.238, "b": 12.716, "c": 5.984}, "sites": [["Ru", "4k", 0, 0, 0.248], ["Ru", "8n", 0, 0.3327, 0.2508], ["Ga", "2b", 0.5, 0, 0], ["Ga", "4i", 0, 0.1666, 0], ["Ga", "4j", 0, 0.1645, 0.5], ["Al", "2c", 0.5, 0, 0.5]], "relaxed_in": "r²SCAN", "starting_structure": "a calculated one from the Alexandria database"}, "ground_state": {"method": "r²SCAN", "program": "dft", "energy_above_hull_meV_per_atom": 2, "magnetic_order": "none"}, "notes_on_the_results": {"notes": ["In 10²¹ V/m², Vzz comes out as +0.56 (asymmetry 0.30) at Ru1 and −0.89 (asymmetry 0.53) at Ru2. That isn't given as a value, since it changes much with the k-points.", "By Löwdin's projections, Al's p orbital along the axis of Vzz holds 0.69 electrons, and the two across it 0.69 each on average. These counts move charge from anions to cations, so they compare only between sites with like neighbours, and to about 0.03 electron. In our tests an imbalance of under 0.2 electron followed the gradient poorly.", "At Ga1, Ga2 and Ga3, a coarser mesh of k-points may change the gradient by up to a quarter, or by 0.04 × 10²¹ V/m² where it is small.", "Where the asymmetry is near 1, Vzz's sign and axis say little."]}, "run_times": {"this_property": ["r²SCAN single point with electric field gradients (12 atoms, 1,152 k-points): 11 s on 16 vCPUs (AMD EPYC).", "r²SCAN single point with electric field gradients (12 atoms, 540 k-points): 26 s on 4 vCPUs (AMD EPYC).", "r²SCAN single point (12 atoms, 540 k-points): 45 s on 4 vCPUs (AMD EPYC).", "Together these used 7.7 vCPU-minutes."]}}